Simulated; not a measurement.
{"formula": "Sr2PtSn6", "space_group": "P-3m1", "property": "plasma frequency and Fermi velocity", "method": {"name": "r²SCAN", "program": "The DFT code and BoltzTraP2 26.3.1", "known_error": "In our tests on 28 metals, its plasma frequencies missed the measured ones by 13% in the median and were mostly too high, most of all in the magnets Fe and FeSn, at 1.7 and 2.6 times the measured."}, "notes": ["BoltzTraP2 interpolated the bands from 754 irreducible k-points. The sums over the Fermi surface are at 300 K, without spin–orbit coupling. The plasma frequency is Drude's, unscreened. All electrons are taken to have one mean free path λ, which isn't calculated. Correlations that make electrons heavier are left out.", "The remaining notes are on the crystal's structure and ground state.", "r²SCAN puts grey tin, the reference for Sn, about 0.1 eV per atom too far below white tin, the metal (against the real difference in Mehl et al., arXiv:2010.07168). So a metal's formation energy can be about 0.1 eV too high for each Sn atom, as our fit to measured intermetallics also finds, with a wide scatter. That changes its energy above the hull only where elemental Sn is a competing phase."], "structure": {"cell": {"a": 6.797, "c": 6.039}, "sites": [["Sr", "2d", "1/3", "2/3", 0.1676], ["Pt", "1a", 0, 0, 0], ["Sn", "6i", 0.1725, 0.8275, 0.6907]], "relaxed_in": "r²SCAN", "starting_structure": "a calculated one from the Alexandria database"}, "values": {"plasma_frequency_eV": 4.96, "rms_fermi_velocity_1e5_m_per_s": 8.25, "resistivity_times_mean_free_path_1e-16_ohm_m2": 17.5, "lowest_plasma_frequency_eV": 3.9, "highest_plasma_frequency_eV": 5.42, "resistivity_times_mean_free_path_along_best_axis_1e-16_ohm_m2": 14.8, "resistivity_times_mean_free_path_along_worst_axis_1e-16_ohm_m2": 27.9}, "ground_state": {"method": "r²SCAN", "program": "dft", "energy_above_hull_meV_per_atom": 60, "magnetic_order": "none"}, "notes_on_the_results": {"notes": ["The plasma frequency is 5.42 eV in the ab plane and 3.90 along c, with a root mean square of 4.96. On their own k-mesh, these sums have 0.37 states per eV and atom at the Fermi level.", "The resistivity times λ is 14.8 × 10⁻¹⁶ Ω m² in the ab plane and 27.9 along c, with a harmonic mean of 17.5."]}, "run_times": {"this_property": ["r²SCAN single point with band energies (9 atoms, 180 k-points, bands at 51 k-points): 20 s on 4 vCPUs (AMD EPYC).", "r²SCAN single point with band energies, 6 runs (9 atoms, 180 k-points): from 11 s (bands at 119 k-points) to 26 s (bands at 754 k-points) on 16 vCPUs (AMD EPYC), summing to 1.7 min.", "BoltzTraP2, band interpolation and Boltzmann transport, 4 runs (9 atoms, 4 bands): from 6 s (51 irreducible k-points) to 13 s (754 irreducible k-points) on 4 vCPUs (AMD EPYC), summing to 35 s.", "Together these used 31 vCPU-minutes."]}}